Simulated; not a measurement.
{"material": "amorphous Si₇₆La₁₅Y₉ oxide", "family": "silicate, aluminate and oxynitride glasses", "design": {"Al": 0, "Mg": 0, "Sr": 0, "La": 15, "Y": 9, "Sc": 0, "Ta": 0, "Ti": 0, "nitrogen": 0}, "nominal_atomic_percent": {"Si": 26.39, "La": 5.21, "Y": 3.12, "O": 65.28}, "method": "A learned potential (a NEP fitted to r²SCAN) cooled 16 melts of about 399 atoms from 3978 K at 7 K/ps in LAMMPS. Anions were kept from pairing in the melts, and any percentage of N in the name is of the anions. The densities and neighbours are the potential's, at 300 K, over the 16 that stayed amorphous. The mean coordination counts the anions around a cation, which lie within 3.2 Å of La, 2.1 Å of Si and 3 Å of Y. The neighbours are counted in the same way. The rest are means over small cells, which the potential quenched faster. r²SCAN in the DFT code relaxed the atoms without spin, in a cell whose volume the potential had set, and HSE06 was run on the result. A gap lies between a cell's highest filled and lowest empty levels at Γ, so tail and defect states count. The formation energy is from the elements' crystals and O₂ and N₂ molecules, with no correction. The quench is many orders of magnitude faster than any real melt's, and the glass has no hydrogen or pores, so a deposited film may be denser or lighter. This composition may crystallise or unmix when it is really melted.", "check_against_measurements": {"summary": "This method's density was compared with 56 measurements on bulk silicate, aluminate and oxynitride glasses, of which 23 were new after the potential's last refit. It was 4% low on average and 11% low at worst, in the only glass with Ta, and a change between two glasses was off by 3.7% (root mean square). Only one glass had Ti, and every one with nitrogen also had Mg, Sr, Sc, Y or La. The number density is the same quantity over the known mean mass, so it has the same errors. No deposited film was compared, and nor was any gap, formation energy or coordination number.", "properties": {"density": {"bar": "met", "least_change_taken_as_resolved": "8%"}, "number density": {"bar": "met", "least_change_taken_as_resolved": "8%"}}}, "density_g_per_cm3": {"mean": 3.096, "standard_error": 0.015}, "atoms_per_nm3": {"mean": 66.93, "standard_error": 0.329}, "mean_coordination": {"mean": 4.604, "standard_error": 0.011}, "formation_energy_ev_per_atom": {"mean": -3.101, "standard_error": 0.012}, "r2scan_gap_ev": {"mean": 4.545, "standard_error": 0.096}, "hse06_gap_ev": {"mean": 5.875, "standard_error": 0.073}, "each_glass_density_g_per_cm3": [3.087, 3.136, 3.115, 2.993, 2.968, 3.094, 3.042, 3.181, 3.141, 3.02, 3.144, 3.151, 3.161, 3.087, 3.093, 3.126], "neighbours": {"La": {"O": {"number": 6.717, "distance_angstrom": 2.564}}, "Si": {"O": {"number": 4.004, "distance_angstrom": 1.63}}, "Y": {"O": {"number": 6.155, "distance_angstrom": 2.348}}}, "small_cells": {"asked": 6, "relaxed": 6, "with_hse06": 6, "whose_relaxation_ended_early": 0, "with_crystalline_order": 0}, "run_times": ["a learned potential's quench at 7 K/ps in LAMMPS, 4 melts to a run, 4 runs (398 to 400 atoms): 3,078 to 4,224 s each on 4 vCPUs (AMD EPYC).", "a learned potential's quench of 6 small cells in LAMMPS (78 atoms): 252 s on 4 vCPUs (AMD EPYC).", "r²SCAN relaxation, 6 runs (78 to 83 atoms): 47 to 75 s each on 16 vCPUs (AMD EPYC, Intel Xeon).", "r²SCAN single point, 6 runs (78 to 83 atoms): 7 to 9 s each on 16 vCPUs (AMD EPYC, Intel Xeon).", "HSE06 single point, 6 runs (78 to 83 atoms): 13 to 27 s each on 16 vCPUs (AMD EPYC, Intel Xeon)."]}